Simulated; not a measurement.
{"formula": "La3Cu4Sb4O2", "space_group": "I4/mmm", "property": "Bader charges", "method": {"name": "r²SCAN, with Bader's analysis of the density", "program": "our DFT code", "known_error": "In our tests on over 100 crystals, our DFT code's and VASP's mean charges of an element differed by 0.01 e in the median, and by about 0.3 e at most, in perchlorates, where our DFT code's match a calculation with all the electrons."}, "notes": ["Sites are numbered by element in the order of the structure's list, and are given only where an element's atoms differ by 0.05 e or more.", "A Bader charge is not an oxidation state: in a salt it's usually smaller, and in an alloy it also counts how the atoms share the space.", "Our own script averages the atoms' charges, and gives any maximum of the density on a bond between two like atoms of a non-metal or metalloid to those atoms.", "Electrons between the atoms, as in an electride, count as an atom's unless the density has a maximum there.", "The values leave out spin–orbit coupling."], "structure": {"cell": {"a": 4.266, "c": 29.87}, "sites": [["La", "2a", 0, 0, 0], ["La", "4e", 0, 0, 0.288], ["Cu", "8g", 0, 0.5, 0.1], ["Sb", "4e", 0, 0, 0.1488], ["Sb", "4e", 0, 0, 0.4501], ["O", "4d", 0, 0.5, 0.25]], "relaxed_in": "r²SCAN", "starting_structure": "a calculated one from the Open Quantum Materials Database"}, "values": {"mean_charges_e": {"La": 1.83, "Cu": -0.03, "Sb": -0.66, "O": -1.36}, "charges_of_unlike_sites_e": {"La1": 1.49, "La2": 2.0}, "mean_basin_volumes_Å3": {"La": 21.4, "Cu": 15.5, "Sb": 29.4, "O": 13.9}}, "ground_state": {"method": "r²SCAN", "program": "our DFT code", "energy_above_hull_meV_per_atom": 36, "magnetic_order": "none"}, "run_times": {"this_property": ["Our DFT code, r²SCAN single point with Bader charges (13 atoms, 324 k-points): 24 s on 4 vCPUs (AMD EPYC)."]}}